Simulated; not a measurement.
{"formula": "MgS", "space_group": "Fm-3m", "property": "the electronic and static permittivities, Born charges and optical vibrations at Γ", "method": {"name": "the dielectric response, starting from the crystal as relaxed in HSE06+D3", "program": "our DFT code", "run_in": "HSE06+D3", "as_run": ["Our DFT code calculated the response to a field and the vibrations at Γ by perturbation theory in HSE06+D3, for the relaxed crystal."], "by_quantity": ["birefringence: HSE06+D3, of the electrons alone, at long wavelengths; in size", "refractive index: HSE06+D3, of the electrons alone, at long wavelengths"], "in_general": "Perturbation theory gives the electronic permittivity and, except in most magnets, the Born charges. Where it can't take the ground state's functional, another stands in. Harmonic vibrations give the ions' part. Against measurements, r²SCAN's electronic permittivity was typically 5% off (HSE06's 2%), at worst 31% high or 66% low, and the top frequency 3%. Across 120 crystals, r²SCAN's static permittivity was typically 4% off below 20, and 21% above. Our DFT code gives the electrons' response and force constants. A repeat uses VASP. Our own scripts take slopes where runs give only forces or Berry phases, impose symmetry and sum rules, find the modes, and apply Gonze and Lee's formulas."}, "notes": ["Our DFT code calculated the response to a field and the vibrations at Γ by perturbation theory in HSE06+D3, for the relaxed crystal."], "structure": {"cell": {"a": 5.114}, "sites": [["Mg", "4a", 0, 0, 0], ["S", "4b", 0.5, 0.5, 0.5]], "relaxed_in": "HSE06+D3", "starting_structure": "a measured one from the Crystallography Open Database"}, "values": {"electronic_permittivity": 4.98, "static_permittivity": 12.8, "refractive_index": 2.231, "birefringence": 0, "lowest_optical_vibration_at_Γ_in_cm⁻¹": 267, "highest_vibration_at_Γ_without_the_longitudinal_shift_in_cm⁻¹": 267, "highest_vibration_at_Γ_with_the_longitudinal_shift_in_cm⁻¹": 428}, "notes_on_the_results": {"notes": ["Electronic permittivity ε∞, with the ions held: 4.98. Well below the gap and above the vibrations, the mean gives a refractive index of 2.231.", "Born charges in e, as means over directions: Mg +2.29, S −2.29.", "Static permittivity, with the ions free and the cell held: 12.8. The ions' part comes from the vibration at 267 cm⁻¹, whose kinetic energy is 57% Mg and 43% S.", "Optical vibrations at Γ, without the longitudinal shift, in cm⁻¹: 267* (×3). Those marked * are infrared-active. With the field that a long polar wave brings, the highest frequency in any direction is 428 cm⁻¹."]}, "run_times": {"this_calculation": ["Our DFT code, HSE06+D3 DFPT Γ-point phonons with their ground state (2 atoms, 7×7×7 k-mesh): 40 s on 16 vCPUs (Intel Xeon).", "Our DFT code, HSE06 single point (2 atoms, 4×4×4 k-mesh): 3 s on 16 vCPUs (Intel Xeon).", "Our DFT code, HSE06 DFPT permittivity and Born charges with their ground state (2 atoms, 4×4×4 k-mesh, 4×4×4 k-mesh for the field's response in a reduced basis, 4×4×4 k-mesh for the exact exchange in that response): 16 s on 16 vCPUs (Intel Xeon).", "Together these used 16 vCPU-minutes."]}}